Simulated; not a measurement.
{"material": "amorphous Al₀.₈La₀.₂O₁.₅ on monolayer WSe₂", "family": "amorphous insulators on monolayer channels", "design": {"channel": "WSe2", "host": "Al", "guest": "La", "share": 0.2, "nitrogen": 0}, "what": "band alignment of amorphous Al₀.₈La₀.₂O₁.₅ and monolayer WSe₂, as the mean of 13 stacks", "method": "A stack is periodic, with one perfect trigonal prismatic sheet of 12 formula units between the two faces of a film of the insulator. The film was melted and quenched alone by the learned potential PET-MAD, with every mass set to 25 u, and four hydrogens on each face, which extra anions balance (two H₂O in an oxide). Restraints kept it within 21 Å, the anions apart, and each hydrogen on an anion near its face. That potential, with D3's dispersion, laid the sheet on the film and set the stack's height. Then r²SCAN+rVV10 relaxed its atoms for up to about eight steps at Γ, and r²SCAN at one other k-point lined up the sheet and the film's middle by the potentials at their atoms. The insulator's edges are medians over 6 cells of the glass alone, which PET-MAD quenched and r²SCAN relaxed. They are from PBE0 with 1/ε∞ of exact exchange, in one snapshot of PET-MAD's zero-point and 300 K vibrations. The sheet is cut from the 2H crystal, as r²SCAN+rVV10 relaxes that. Its edges are the free sheet's in HSE06, each moved as spin–orbit coupling moves r²SCAN's. The code is our DFT code, but for the crystal, the spin–orbit shifts and the glass's ε∞, which are VASP's. VASP is version 6.6.1, in our patched build r9 for the channel, and our patched build r10 for the permittivity. Stacks and cells of the glass are tested by their structures, with limits of our own, and those that fail are left out of the means. A stack fails if its film flew apart in the melt, if its film is polarised, if it holds a molecule of N₂, or if it partly crystallised. A cell of the glass fails for either of the last two reasons, and also counts as partly crystallised if neighbouring cations' bond-order vectors q₆ overlap by over 0.5 on average. One with a bond between two anions is also run in r²SCAN on 2×2×2 k-points, and fails unless it has a gap of at least 0.5 eV there. Any that fail several tests are counted under only one. The method's own check against measurements was made without these tests. A film counts as polarised if its ions' formal charges, such as −2 for O, add up to a dipole of over 15 e Å, or if its potential varies by over 1 eV with depth. That potential is r²SCAN's at the atoms, less the bulk glass's, averaged over each of six layers 3 Å deep, and without the part that the two surfaces share in the median of this design's films. PET-MAD gives forces in two ways, as the gradient of its energy and by a quicker direct prediction, which needn't agree with it. The glass alone was quenched with the gradient. The stacks, and the glasses in the method's own check against measurements, were quenched with the direct forces. The optical permittivity is from r²SCAN in VASP.", "check_against_measurements": {"summary": "This method failed its check, against 20 barriers for holes by photoemission on MoS₂ and WS₂ of one or more layers. A change of insulator was 1.31 eV off (root mean square), where 0.5 was allowed and predicting no change gives 1.28. The values were 1.0 eV off, and the worst, one each of TiO₂ and ZnO, 2.5 eV. Three changes of channel on silica were 0.95 eV off, against 0.57. Six conduction edges by internal photoemission were from 0.4 eV too low to 1.4 eV too high. These figures are from before hydrogen was tethered to the anions in the melt. The channel's gap, which the barrier for electrons subtracts, is unchecked, as are the density, the permittivity and the bonds.", "properties": {}}, "caveats": ["A stack has a gap if r²SCAN gives it over 0.3 eV at its one k-point. The others are averaged in, and the mean is unsound if they are the majority.", "By our own rule, a cell is partly crystallised if its cations' strongest Bragg peak is over half a perfect crystal's. Glassy ones have 0.15 to 0.4 of it, and some lie between.", "The hybrid's gaps of these glasses can miss those of real films by about 2 eV either way. Silica's is 9.9 eV against a measured 8.9 (Afanas'ev and Stesmans, 2000).", "The quick quench leaves defects in some films, such as molecules of water, or silicon with under four anions."], "caution": "Some of these results are doubtful; see the notes after them.", "percent_of_stacks_with_a_gap": 100.0, "channel_gap_ev": 1.763, "values": {"electron_barrier_ev": 1.798, "hole_barrier_ev": 3.154, "insulator_gap_ev": 6.714, "density_g_cm3": 3.713, "optical_permittivity": 2.93}, "standard_errors_of_sampling": {"electron_barrier_ev": 0.109, "hole_barrier_ev": 0.099, "insulator_gap_ev": 0.047, "density_g_cm3": 0.032, "optical_permittivity": 0.02}, "standard_deviation_between_stacks_ev": 0.336, "with_the_glass_edges_from": {"r2scan": {"electron_barrier_ev": 1.03, "hole_barrier_ev": 1.501}, "hse06": {"electron_barrier_ev": 1.306, "hole_barrier_ev": 2.296}, "dielectric_dependent_pbe0_at_rest": {"electron_barrier_ev": 1.947, "hole_barrier_ev": 3.297}}, "tests_of_the_structures": {"stacks": {"calculated": 16, "passed": 13, "polarised": 3}, "cells_of_the_glass": {"calculated": 6, "passed": 6}}, "estimate_for_four_sheets": {"how": "No such stack was calculated. Four free sheets' edges are placed by the potentials at their outermost sheet's atoms, in the monolayer's line-up. They are from a 6×6 k-mesh, which can widen the gap by about 0.1 eV.", "electron_barrier_ev": 1.914, "hole_barrier_ev": 3.211, "channel_gap_ev": 1.59}, "definitions": "The barrier for holes is the channel's valence edge less the insulator's, and that for electrons is the insulator's conduction edge less the channel's. By our own rule, the glass's valence edge passes over one filled level for every 20 anions, which in oxides usually puts it 0.2 to 0.7 eV under the highest, and with nitrogen can put it further. Its conduction edge passes over up to as many empty levels that are spread over fewer than ten atoms.", "notes_on_the_results": {"caveats": ["The barriers rest on the dipoles of the film's faces, which the potential and the assumed amount of hydrogen set, and the standard errors leave that out. The potential feels no long-range field, and nothing keeps a film unpolarised. So a stack's barriers are for the film's middle, between faces whose own can differ by up to 1 eV in the stacks that count. An insulator that is grown on a sheet may meet it quite differently, and its screening of the sheet's gap isn't included."]}, "run_times": ["r²SCAN and HSE06 on the channel in our DFT code, 2 runs (3 to 12 atoms): 24 to 45 s each on 16 vCPUs (AMD EPYC, Intel Xeon).", "melt and quench of the film with PET-MAD, 16 runs (147 atoms): 1,744 to 4,597 s each on 4 vCPUs (AMD EPYC).", "relaxation of the sheet on the film with PET-MAD and D3, 16 runs (183 atoms): 332 to 1,284 s each on 4 vCPUs (AMD EPYC, Intel Xeon).", "r²SCAN+rVV10 relaxation of the stack in our DFT code, 16 runs (183 atoms): 75 to 188 s each on 16 vCPUs (AMD EPYC, Intel Xeon).", "melt, quench and vibrations of the glass with PET-MAD, on its energy's gradient, 6 runs (115 atoms): 4,424 to 4,764 s each on 4 vCPUs (AMD EPYC).", "r²SCAN relaxation of the glass in our DFT code, 6 runs (115 atoms): 152 to 346 s each on 16 vCPUs (Intel Xeon).", "levels of the glass in our DFT code, once with HSE06 and twice with dielectric-dependent PBE0, 6 runs (115 atoms): 181 to 581 s each on 16 vCPUs (AMD EPYC, Intel Xeon)."]}